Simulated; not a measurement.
{"material": "Y(0001) on TiSi₂(001) (C54 structure)", "family": "metal films on ceramics with which they would react", "design": {"metal": "Y(0001)", "substrate": "TiSi2(001)"}, "interface": "Y(0001) on TiSi₂(001) (C54 structure)", "metal_structure": "hcp", "model": "A clean film on a clean face, at 0 K. It is strained to a common cell with at least six of its atoms to a layer, and never to a smaller one or a multiple of that, even where the two lattices match, so it usually meets the face at many different sites. The work of adhesion is the work to part them, or twice the metal's surface energy if that is less. The contact angle follows from it by the Young–Dupré equation.", "method": "r²SCAN+rVV10 with PAW at 450 eV, in the DFT code. The learned potential PET-MAD searched for the face's reconstruction and the film's placing, and DFT relaxed the lowest that it found, with the ceramic's lower half held and the film's outer layers rigid. There is no dipole correction. Each material's crystal and surface energy, and an insulator's band edges, were calculated once beforehand, and aren't among this design's timed runs.", "check_against_measurements": {"summary": "This method failed its check. On 45 pairs that would react, changes in the work of adhesion were 1.3 J/m² from those of liquid drops, mostly read at second hand, where 0.45 was allowed and predicting none gives 0.94. Under half of the large changes had the right sign. The drops' works were divided by 0.78, for temperature. A real drop lies on the products of its reaction, while this film lies on the unreacted crystal. The angle was not scored, and the height and any barrier are unchecked.", "properties": {}}, "work_of_adhesion_J_per_m2": 2.42, "work_to_part_J_per_m2": 2.95, "work_to_part_before_sides_relax_J_per_m2": 3.37, "work_to_part_by_PET_MAD_J_per_m2": 2.55, "given_back_as_sides_relax_J_per_m2": {"film": 0.09, "ceramic": 0.33}, "contact_angle_degrees": 0, "metal_surface_energy_J_per_m2": 1.21, "ceramic_surface_energy_mean_of_both_faces_J_per_m2": 2.26, "first_layer_above_highest_ceramic_atom_angstrom": 2.0, "first_layer_to_nearest_ceramic_atom": {"Y–Si": {"least_angstrom": 2.73, "mean_angstrom": 2.84, "film_atoms": 7, "film_atoms_near_the_least": 7, "near_means_within_angstrom": 0.35}, "Y–Ti": {"least_angstrom": 2.98, "mean_angstrom": 3.27, "film_atoms": 7, "film_atoms_near_the_least": 4, "near_means_within_angstrom": 0.35}}, "in_the_top_angstrom_of_a_cell_of_the_bare_face": "1 Ti and 2 Si", "area_angstrom2": 78.3, "film_principal_strains": [-0.0164, -0.0227], "angle_as_laid_between_film_shortest_in_plane_bond_and_face_shortest_repeat_degrees": 19.0, "k_mesh": [3, 3, 1], "crystals": ["TiSi₂ is indexed in Fddd, with a = 4.771 Å, b = 8.210 Å, c = 8.514 Å, as DFT relaxed it. It started from the Crystallography Open Database's entry 1532210, which PET-MAD relaxed first."], "structure_relaxed_by_PET_MAD": {"cell_angstrom": [[-4.702, 8.25, 0.0], [-9.495, 0.0, 0.0], [0.0, 0.0, 28.806]], "elements": ["Si", "Si", "Si", "Si", "Si", "Si", "Si", "Si", "Ti", "Ti", "Ti", "Ti", "Ti", "Ti", "Ti", "Ti", "Si", "Si", "Si", "Si", "Si", "Si", "Si", "Si", "Ti", "Ti", "Ti", "Ti", "Si", "Si", "Si", "Si", "Si", "Si", "Si", "Si", "Ti", "Ti", "Ti", "Ti", "Si", "Si", "Si", "Si", "Si", "Si", "Si", "Si", "Y", "Y", "Y", "Y", "Y", "Y", "Y", "Y", "Y", "Y", "Y", "Y", "Y", "Y", "Y", "Y", "Y", "Y", "Y", "Y", "Y", "Y", "Y", "Y", "Y", "Y", "Y", "Y"], "positions_angstrom": [[-3.529, 0.607, 5.513], [-5.88, 4.732, 5.513], [-8.277, 0.607, 5.513], [-10.628, 4.732, 5.513], [-3.571, 3.518, 5.513], [-5.922, 7.643, 5.513], [-8.319, 3.518, 5.513], [-10.67, 7.643, 5.513], [-5.924, 2.062, 5.5], [-8.274, 6.187, 5.5], [-1.176, 2.062, 5.5], [-3.527, 6.187, 5.5], [-3.549, 2.062, 7.63], [-5.9, 6.187, 7.63], [-8.297, 2.062, 7.63], [-10.648, 6.187, 7.63], [-5.944, 3.454, 7.63], [-8.295, 7.579, 7.63], [-10.692, 3.454, 7.63], [-13.043, 7.579, 7.63], [-1.154, 0.671, 7.63], [-3.505, 4.796, 7.63], [-5.902, 0.671, 7.63], [-8.253, 4.796, 7.63], [-2.351, -0.043, 9.757], [-4.742, 4.153, 9.742], [-7.129, 0.055, 9.843], [-9.463, 4.066, 9.884], [-2.376, 2.844, 9.732], [-4.671, 6.882, 9.835], [-7.031, 2.706, 9.664], [-9.396, 6.752, 9.796], [-4.71, 1.257, 9.704], [-7.126, 5.481, 9.851], [-9.554, 1.408, 9.657], [-11.909, 5.599, 9.82], [-2.635, 4.179, 11.929], [0.277, 0.384, 11.858], [-7.365, 3.693, 11.877], [-4.419, -0.085, 11.872], [-2.28, 1.534, 11.713], [-5.163, 5.013, 12.18], [-6.659, 1.124, 12.484], [-9.593, 5.448, 12.204], [-4.806, 2.561, 11.674], [-6.577, 7.197, 12.158], [-9.898, 2.906, 12.537], [-11.78, 6.89, 12.047], [-7.566, 5.565, 14.402], [-10.379, 7.615, 14.658], [-13.714, 6.618, 14.393], [-12.98, 10.18, 14.773], [-16.249, 9.139, 14.477], [-15.607, 12.557, 14.864], [-9.69, 11.214, 14.464], [-15.738, 7.011, 17.482], [-8.958, 9.344, 17.497], [-12.342, 8.128, 17.566], [-11.632, 11.732, 17.543], [-15.073, 10.499, 17.622], [-9.614, 5.799, 17.607], [-17.789, 12.883, 17.527], [-7.615, 5.417, 20.464], [-10.314, 7.774, 20.464], [-13.712, 6.596, 20.464], [-13.014, 10.132, 20.464], [-16.412, 8.953, 20.464], [-15.714, 12.489, 20.464], [-9.616, 11.31, 20.464], [-15.745, 6.989, 23.306], [-8.949, 9.346, 23.306], [-12.347, 8.167, 23.306], [-11.649, 11.703, 23.306], [-15.047, 10.524, 23.306], [-9.647, 5.81, 23.306], [-17.747, 12.882, 23.306]]}, "structure_relaxed_by_DFT": {"cell_angstrom": [[-4.702, 8.25, 0.0], [-9.495, 0.0, 0.0], [0.0, 0.0, 28.806]], "elements": ["Si", "Si", "Si", "Si", "Si", "Si", "Si", "Si", "Ti", "Ti", "Ti", "Ti", "Ti", "Ti", "Ti", "Ti", "Si", "Si", "Si", "Si", "Si", "Si", "Si", "Si", "Ti", "Ti", "Ti", "Ti", "Si", "Si", "Si", "Si", "Si", "Si", "Si", "Si", "Ti", "Ti", "Ti", "Ti", "Si", "Si", "Si", "Si", "Si", "Si", "Si", "Si", "Y", "Y", "Y", "Y", "Y", "Y", "Y", "Y", "Y", "Y", "Y", "Y", "Y", "Y", "Y", "Y", "Y", "Y", "Y", "Y", "Y", "Y", "Y", "Y", "Y", "Y", "Y", "Y"], "positions_angstrom": [[-3.529, 0.607, 5.513], [-5.88, 4.732, 5.513], [-8.277, 0.607, 5.513], [-10.628, 4.732, 5.513], [-3.571, 3.518, 5.513], [-5.922, 7.643, 5.513], [-8.319, 3.518, 5.513], [-10.67, 7.643, 5.513], [-5.924, 2.062, 5.5], [-8.274, 6.187, 5.5], [-1.176, 2.062, 5.5], [-3.527, 6.187, 5.5], [-3.549, 2.062, 7.63], [-5.9, 6.187, 7.63], [-8.297, 2.062, 7.63], [-10.648, 6.187, 7.63], [-5.944, 3.454, 7.63], [-8.295, 7.579, 7.63], [-10.692, 3.454, 7.63], [-13.043, 7.579, 7.63], [-1.154, 0.671, 7.63], [-3.505, 4.796, 7.63], [-5.902, 0.671, 7.63], [-8.253, 4.796, 7.63], [-2.367, -0.041, 9.734], [-4.725, 4.151, 9.701], [-7.128, 0.058, 9.83], [-9.462, 4.071, 9.909], [-2.351, 2.807, 9.75], [-4.693, 6.828, 9.872], [-7.045, 2.719, 9.725], [-9.426, 6.773, 9.818], [-4.744, 1.326, 9.72], [-7.103, 5.522, 9.891], [-9.555, 1.411, 9.709], [-11.885, 5.57, 9.842], [-2.528, 4.146, 11.952], [0.266, 0.262, 11.86], [-7.318, 3.87, 11.88], [-4.509, -0.044, 11.856], [-2.294, 1.48, 11.708], [-4.991, 5.112, 12.064], [-6.706, 1.218, 12.376], [-9.601, 5.437, 12.266], [-4.749, 2.647, 11.674], [-6.691, 7.063, 12.081], [-9.841, 2.824, 12.516], [-11.737, 6.886, 11.992], [-7.586, 5.597, 14.43], [-10.46, 7.554, 14.482], [-13.742, 6.543, 14.364], [-12.961, 10.111, 14.731], [-16.24, 9.109, 14.381], [-15.492, 12.483, 14.866], [-9.672, 11.216, 14.378], [-15.705, 7.015, 17.451], [-8.956, 9.334, 17.379], [-12.31, 8.1, 17.529], [-11.635, 11.74, 17.488], [-15.05, 10.479, 17.594], [-9.598, 5.813, 17.592], [-17.771, 12.869, 17.49], [-7.599, 5.427, 20.379], [-10.299, 7.784, 20.379], [-13.696, 6.606, 20.379], [-12.998, 10.141, 20.379], [-16.396, 8.963, 20.379], [-15.698, 12.498, 20.379], [-9.601, 11.32, 20.379], [-15.729, 6.999, 23.221], [-8.933, 9.356, 23.221], [-12.331, 8.177, 23.221], [-11.633, 11.713, 23.221], [-15.031, 10.534, 23.221], [-9.631, 5.82, 23.221], [-17.731, 12.891, 23.221]]}, "work_of_adhesion_is_capped": "The calculated work to part is larger than the metal's own work of cohesion, so the work of adhesion is the latter. The work to part is the interface's, and a margin of under about 0.1 J/m² doesn't settle which would break first.", "notes_on_the_results": {"warnings": ["The ceramic's top, from which the height is taken, is at its highest Si, and 0.55 Å above the bare face's. Of the atoms in its outer 1 Å, 5 of 8 Si have risen by 0.17 to 0.55 Å and 2 of 8 Si have sunk by 0.19 to 0.22 Å. The rest have kept their heights within 0.1 Å.", "By PET-MAD's energies of known phases, these two would react, by 0.50 eV an atom. This is their contact before any new phase has grown."]}, "run_times": ["search of a film's placings with PET-MAD (76 atoms): 51 s on 16 vCPUs (AMD EPYC).", "r²SCAN+rVV10 relaxation of a slab, 5 runs (28 to 76 atoms): 42 to 354 s each on 16 vCPUs (Intel Xeon)."]}